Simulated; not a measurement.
{"formula": "ZrNi9Al2", "space_group": "P4/mmm", "property": "orbital make-up of the electronic states", "method": {"name": "r²SCAN, with Löwdin's projections of the states", "program": "our DFT code", "known_error": "In our tests on 61 crystals, our DFT code and VASP agreed within 0.05 eV on a centre and 1 point on a share nine times in ten, but another choice of orbitals often changes a share by 10 to 60% of itself, and typically moves a centre by 0.1 eV, or by 0.3 for an early metal's d and 0.7 for a metal's p."}, "notes": ["Our DFT code projects the states on free atoms' orbitals, made orthogonal by Löwdin's method, and our own script averages over energy, so counts and shares are approximate.", "A shell's centre is the mean energy of the middle 80% of its filled states, over all its element's atoms, and its marks are the means around their 10% and 90% points. Its count includes its share of the bonds, so a formally empty shell has one too.", "Energies are from the Fermi level, and states are counted down to −12 eV, or −17 for Zr 4d and Al 3p. A shell may have gaps between its marks, so its centre is a mean and needn't be a level. Weight in a distant band can pull a mark far out, and the centre too.", "Densities of states are of both spins, and are converged to about 5%, except beside narrow peaks and in dips. Those at the Fermi level are averaged over about 0.1 eV, so beside a steep edge they take in its tail.", "The rest of the states lies in shells that aren't named, such as most elements' outer s, or in no orbital, as between the atoms. Most metals' empty p shells aren't projected on, so their neighbours' counts and shares take in part of that weight."], "caution": "The crystal's structure or ground state is in some doubt; see the notes after the results.", "values": {"filled_shells": {"Zr 4d": {"electrons_per_atom": 3.3, "centre_eV": -3.13, "lower_mark_eV": -4.9, "upper_mark_eV": -1.1}, "Ni 3d": {"electrons_per_atom": 8.9, "centre_eV": -2.01, "lower_mark_eV": -3.7, "upper_mark_eV": -0.7}, "Al 3p": {"electrons_per_atom": 2.4, "centre_eV": -4.29, "lower_mark_eV": -7.2, "upper_mark_eV": -1.7}}, "states_at_the_fermi_level_per_eV_per_atom": 0.59, "mean_states_per_eV_per_atom_in_ranges_from_the_fermi_level": {"−1.5 to 0 eV": 1.82, "−0.3 to 0 eV": 0.57, "0 to 0.3 eV": 0.49, "0 to 1.5 eV": 0.44}, "shares_at_the_fermi_level_percent": {"Ni 3d": 87, "Zr 4d": 3, "Al 3p": 3, "the rest": 8}, "states_at_the_fermi_level_per_eV_per_atom_of_its_element": {"Zr 4d": 0.2, "Ni 3d": 0.68, "Al 3p": 0.096}}, "structure": {"cell": {"a": 3.617, "c": 10.614}, "sites": [["Zr", "1a", 0, 0, 0], ["Ni", "1c", 0.5, 0.5, 0], ["Ni", "2e", 0, 0.5, 0.5], ["Ni", "2h", 0.5, 0.5, 0.3397], ["Ni", "4i", 0, 0.5, 0.1798], ["Al", "2g", 0, 0, 0.3404]], "relaxed_in": "r²SCAN", "starting_structure": "a calculated one from the Alexandria database"}, "ground_state": {"method": "r²SCAN", "program": "our DFT code", "energy_above_hull_meV_per_atom": 11, "magnetic_order": "ferromagnetic", "kind_of_order_is_decided_in_this_method": false}, "notes_on_the_results": {"notes": ["Within 1.5 eV of the Fermi level the density of states, per eV and atom and averaged over about 0.1 eV, is highest (2.87) at −1.35 eV. Within 1.5 eV of the Fermi level it is lowest (0.19) at +0.45 eV.", "The remaining notes are on the crystal's structure and ground state.", "The magnetic order is undecided, since the lowest states are too close to rank with confidence. DFT often gives a metal weak moments that the real one lacks, so this one's may not be real."]}, "run_times": {"this_property": ["Our DFT code, r²SCAN single point with density of states (12 atoms, 400 k-points, 2,268-point k-mesh for the density of states, spin-polarised): 61 s on 16 vCPUs (AMD EPYC)."]}}